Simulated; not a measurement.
{"formula": "C18H18N2", "space_group": "P-1", "property": "electric field gradients and quadrupole couplings", "method": {"name": "r²SCAN+rVV10", "program": "dft", "known_error": "In our tests on 74 crystals, 83 quadrupole couplings of various elements lay typically 10% from the measured ones, and within 25% four times in five, though small ones can be far off."}, "notes": ["The gradients are for atoms at rest. Vzz is the tensor's principal value of largest size. A coupling is the size of eQVzz/h, for the isotope's tabulated quadrupole moment Q (Stone, IAEA, INDC(NDS)-0833, 2021). A site's number counts its element's sites in the structure's order.", "Our tests had no ²H, and no ¹⁴N in a molecule. Where water or a CH₃, NH₃ or NH₄ group turns, a measured coupling is an average, and can be far smaller.", "The remaining notes are on the crystal's structure and ground state.", "In a crystal of molecules, the gap in r²SCAN+rVV10 was typically 35 to 45% narrower than by G₀W₀ in our tests."], "values": {"sites": {"C1": {"Vzz_1e21_V_per_m2": -1.8, "asymmetry": 0.66}, "C2": {"Vzz_1e21_V_per_m2": -2.65, "asymmetry": 0.03}, "C3": {"Vzz_1e21_V_per_m2": 2.5, "asymmetry": 0.27}, "C4": {"Vzz_1e21_V_per_m2": -2.67, "asymmetry": 0.09}, "C5": {"Vzz_1e21_V_per_m2": 2.46, "asymmetry": 0.29}, "C6": {"Vzz_1e21_V_per_m2": 0.76, "asymmetry": 0.69}, "C7": {"Vzz_1e21_V_per_m2": 3.05, "asymmetry": 0.55}, "C8": {"Vzz_1e21_V_per_m2": 0.81, "asymmetry": 0.7}, "C9": {"Vzz_1e21_V_per_m2": 3.15, "asymmetry": 0.58}, "H1": {"Vzz_1e21_V_per_m2": 2.79, "asymmetry": 0.07, "isotope": "2H", "quadrupole_coupling_size_MHz": 0.193, "highest_NQR_line_MHz": 0.148}, "H2": {"Vzz_1e21_V_per_m2": 2.85, "asymmetry": 0.01, "isotope": "2H", "quadrupole_coupling_size_MHz": 0.197, "highest_NQR_line_MHz": 0.148}, "H3": {"Vzz_1e21_V_per_m2": 2.81, "asymmetry": 0.03, "isotope": "2H", "quadrupole_coupling_size_MHz": 0.194, "highest_NQR_line_MHz": 0.147}, "H4": {"Vzz_1e21_V_per_m2": 2.79, "asymmetry": 0.04, "isotope": "2H", "quadrupole_coupling_size_MHz": 0.193, "highest_NQR_line_MHz": 0.146}, "H5": {"Vzz_1e21_V_per_m2": 2.75, "asymmetry": 0.02, "isotope": "2H", "quadrupole_coupling_size_MHz": 0.19, "highest_NQR_line_MHz": 0.143}, "H6": {"Vzz_1e21_V_per_m2": 2.73, "asymmetry": 0.07, "isotope": "2H", "quadrupole_coupling_size_MHz": 0.189, "highest_NQR_line_MHz": 0.145}, "H7": {"Vzz_1e21_V_per_m2": 2.79, "asymmetry": 0.04, "isotope": "2H", "quadrupole_coupling_size_MHz": 0.193, "highest_NQR_line_MHz": 0.147}, "H8": {"Vzz_1e21_V_per_m2": 2.71, "asymmetry": 0.02, "isotope": "2H", "quadrupole_coupling_size_MHz": 0.187, "highest_NQR_line_MHz": 0.141}, "H9": {"Vzz_1e21_V_per_m2": 2.78, "asymmetry": 0.03, "isotope": "2H", "quadrupole_coupling_size_MHz": 0.192, "highest_NQR_line_MHz": 0.145}, "N": {"Vzz_1e21_V_per_m2": -10.4, "asymmetry": 0.48, "Vzz_axis": "at 58° to its shortest bond (to C)", "isotope": "14N", "quadrupole_coupling_size_MHz": 5.15, "highest_NQR_line_MHz": 4.48}}}, "structure": {"cell": {"a": 6.051, "b": 6.231, "c": 9.466, "alpha": 101.47, "beta": 100.55, "gamma": 92.02}, "sites": [["C", "2i", 0.0445, 0.3437, 0.3839], ["C", "2i", 0.0924, 0.1832, 0.2664], ["C", "2i", 0.1255, 0.7059, 0.5411], ["C", "2i", 0.1383, 0.0468, 0.168], ["C", "2i", 0.1708, 0.5488, 0.4248], ["C", "2i", 0.2588, 0.9235, 0.5861], ["C", "2i", 0.2865, 0.469, 0.9289], ["C", "2i", 0.354, 0.5985, 0.3462], ["C", "2i", 0.4131, 0.2932, 0.9532], ["H", "2i", 0.1123, 0.4425, 0.8704], ["H", "2i", 0.1817, 0.9278, 0.0806], ["H", "2i", 0.173, 0.0455, 0.6513], ["H", "2i", 0.2877, 0.9847, 0.4903], ["H", "2i", 0.3122, 0.7321, 0.2887], ["H", "2i", 0.3411, 0.1249, 0.9142], ["H", "2i", 0.3822, 0.4553, 0.2665], ["H", "2i", 0.4248, 0.9098, 0.652], ["H", "2i", 0.5128, 0.653, 0.4234], ["N", "2i", 0.3728, 0.6764, 0.9756]], "relaxed_in": "r²SCAN+rVV10", "starting_structure": "a measured one from the Crystallography Open Database"}, "ground_state": {"method": "r²SCAN+rVV10", "program": "dft", "energy_above_hull_meV_per_atom": 254, "magnetic_order": "none"}, "notes_on_the_results": {"notes": ["By Löwdin's projections, N's p orbital along the axis of Vzz holds 1.62 electrons, and the two across it 1.12 each on average. These counts move charge from anions to cations, so they compare only between sites with like neighbours, and to about 0.03 electron. In our tests such counts followed large changes of a gradient, but not always those of about 10%.", "The remaining notes are on the crystal's structure and ground state.", "Its volume ends 8% smaller than in the measured structure from which it began. The calculation leaves out thermal and zero-point expansion."]}, "run_times": {"this_property": ["r²SCAN+rVV10 single point with electric field gradients (38 atoms, 120 k-points): 13 s on 16 vCPUs (AMD EPYC).", "r²SCAN+rVV10 single point (38 atoms, 120 k-points): 16 s on 16 vCPUs (AMD EPYC).", "Together these used 7.7 vCPU-minutes."]}}